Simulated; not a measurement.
{"reaction": "Sn(OiPr)2 → Sn(OiPr) + OiPr", "what": "Loss of OiPr from diisopropoxotin as a radical, in the gas", "ligands": {"OiPr": "isopropoxo"}, "about": "Each species is calculated as one uncharged molecule in vacuum, in its lowest form found, whatever its form in a real solid, liquid or vapour. Molecules are chosen to fill series, and some have never been made.", "series": ["Loss of OiPr from M(OiPr)2 as a radical, in the gas", "Loss of X from SnX2 as a radical, in the gas"], "method": {"program": "The DFT code, in Gaussian basis sets, with all electrons and scalar relativity (X2C).", "structures": "Shapes, conformers and spins were searched with the learned potential OrbMol-v2. The lowest few of each spin were then relaxed in PBE0-D3(BJ), which also gave the harmonic vibrations. That used x2c-TZVPPall on C and H, and the energies' basis on other atoms.", "energies": "Single points on those structures, each with a search for lower electronic states, in x2c-TZVPPall (quadruple zeta from K on) with added diffuse functions, and with no counterpoise correction. Open shells are unrestricted, and so is a singlet where that lowers it. Each species has the spin that is lowest in ωB97M-V, which is the main method. ωB97M(2) is a double hybrid.", "CCSD(T)": "On restricted Hartree–Fock orbitals, in x2c-TZVPPall, plus MP2's change on going to x2c-QZVPPall with added diffuse functions. Hf to Hg instead have cc-pwCVTZ-PP and cc-pwCVQZ-PP, with core potentials. The valence is correlated, with any shells just under it, and the rest is frozen. It isn't extrapolated to a complete basis.", "thermal_terms": "An ideal gas at 1 bar, of rigid rotors with PBE0-D3(BJ)'s unscaled harmonic vibrations. The entropy of modes under about 100 cm⁻¹ is damped by Grimme's formula. Only one conformer counts, so entropies and free energies of floppy molecules are rough. All the methods share these terms, and the spin–orbit shift.", "charges_and_bond_orders": "Intrinsic charges and spin populations come from the DFT code's own form of intrinsic atomic orbitals, and bond orders are Wiberg–Mayer indices in similar orbitals.", "spin_orbit_coupling": "Its shift is that of self-consistent two-component PBE0, in a triple-zeta basis with spin–orbit core potentials on heavy atoms. A light degenerate radical has its first-order lowering instead, and a free F, Cl or Br atom has its hydride's shift plus that lowering (an atom's from the DFT code's built-in PBE atom)."}, "check_against_measurements": "This reaction counts as unchecked, as the check had too few cases like it. On 36 measured main-group bond enthalpies (nearly all to H, halogens or alkyls, and none of them to Ga or In), ωB97M-V is off by a mean of 10 kJ/mol (3.1%), and passes the marks that were set beforehand.", "check_of_the_search": "Of 139 random reactions that were searched again, with 2.5 times the effort and other random starts, 0 of 263 species and 2 of 32 saddles came out over 4 kJ/mol lower. The largest fall in a barrier was 41 kJ/mol (13%). The reaction enthalpies moved by a mean of 0.1 kJ/mol (0.04%). That leaves out 1 whose repeat hadn't ended.", "products_less_reactants": {"enthalpy_at_298_K_kJ_per_mol": {"ωB97M-V": 346.7, "PBE0-D3(BJ)": 332.9, "r²SCAN-D4": 334.8, "ωB97M(2)": 357.1, "CCSD(T)": 356.2}, "agreement": "The 5 values agree on its sign. They span 24 kJ/mol, or 7% of ωB97M-V's.", "its_parts_kJ_per_mol": {"ωB97M-V electronic energy": 363.0, "spin–orbit shift": -6.7, "PBE0-D3(BJ) zero-point energy": -9.3, "heating to 298 K": -0.2}, "PBE0-D3(BJ)_entropy_at_298_K_J_per_mol_K": 181, "ωB97M-V_Gibbs_energy_at_1_bar_kJ_per_mol": {"298 K": 293, "500 K": 253, "700 K": 214}, "D3(BJ)_dispersion's_part_of_PBE0's_value_kJ_per_mol": 12.1}, "the_broken_bond_in_PBE0-D3(BJ)": {"ligand": "OiPr", "distances_Å": {"Sn–O": 1.986}, "bond_order": 0.81, "relaxed_force_constant_N_per_m": 282, "ligand's_intrinsic_charge_e": -0.48, "ligand's_Bader_charge_e": -0.66, "electronic_energy_to_part_the_unrelaxed_fragments_kJ_per_mol": 355, "their_relaxation_afterwards_kJ_per_mol": {"the rest": -1, "the ligand": -6}}, "ceilings_on_the_rate": {"method": "A rough ceiling, as no path was searched: the equilibrium constant, times the rate at which the two products would rejoin if every collision of hard spheres 5 Å across did so, and at most kT/h. A barrier to rejoining, a change of spin or the need to line up makes the real rate lower, perhaps by powers of ten. It's the forward rate alone, in the high-pressure limit, so a small molecule at a reactor's pressure can be far slower, and a surface far faster. The rates aren't checked against measurements, and an error of 10 kJ/mol changes one 8-fold at 300 °C. The methods share their entropies, whose error can be tenfold too, and isn't in the spread.", "200 °C": {"log10_of_the_rate_per_s": {"ωB97M-V": -18.8, "PBE0-D3(BJ)": -17.2, "r²SCAN-D4": -17.5, "ωB97M(2)": -19.9, "CCSD(T)": -19.8}, "spread_across_methods_in_powers_of_ten": 2.7, "in_ωB97M-V": {"set_by": "the products' parting", "ΔH_kJ_per_mol": 345, "log10_of_the_prefactor_of_exp(−ΔH/RT)_per_s": 19.3}}, "300 °C": {"log10_of_the_rate_per_s": {"ωB97M-V": -12.0, "PBE0-D3(BJ)": -10.8, "r²SCAN-D4": -10.9, "ωB97M(2)": -13.0, "CCSD(T)": -12.9}, "spread_across_methods_in_powers_of_ten": 2.2, "in_ωB97M-V": {"set_by": "the products' parting", "ΔH_kJ_per_mol": 344, "log10_of_the_prefactor_of_exp(−ΔH/RT)_per_s": 19.3}}, "400 °C": {"log10_of_the_rate_per_s": {"ωB97M-V": -7.3, "PBE0-D3(BJ)": -6.2, "r²SCAN-D4": -6.4, "ωB97M(2)": -8.1, "CCSD(T)": -8.0}, "spread_across_methods_in_powers_of_ten": 1.9, "in_ωB97M-V": {"set_by": "the products' parting", "ΔH_kJ_per_mol": 342, "log10_of_the_prefactor_of_exp(−ΔH/RT)_per_s": 19.3}}}, "species": [{"species": "Sn(OiPr)2", "name": "diisopropoxotin", "formula": "C6H14O2Sn", "spin": "singlet", "spins_tried": ["singlet", "triplet"], "starts_relaxed": {"by the learned potential": 38, "by DFT, until clearly higher": 6}, "in_PBE0-D3(BJ)": {"bonds_to_the_centre": [{"ligand": "OiPr", "count": 1, "distances_Å": {"Sn–O": 1.986}, "bond_order": 0.81, "relaxed_force_constant_N_per_m": 282, "ligand's_intrinsic_charge_e": -0.48}, {"ligand": "OiPr", "count": 1, "distances_Å": {"Sn–O": 1.965}, "bond_order": 0.88, "relaxed_force_constant_N_per_m": 305, "ligand's_intrinsic_charge_e": -0.46}], "angles_degrees": {"O–Sn–O": [94]}, "centre's_charge_e": {"intrinsic": 0.94, "Bader": 1.3}, "dipole_moment_D": 1.75, "highest_filled_level_eV": -7.19, "orbital_gap_eV": 5.26, "zero_point_energy_kJ_per_mol": 512.3, "entropy_at_298_K_J_per_mol_K": 477, "strongest_harmonic_infrared_bands_[cm⁻¹,km/mol]": [[1002, 161], [1014, 92], [1151, 185], [1161, 116], [3128, 149]], "atoms_Å": "Sn 0.000 0.000 0.000; C 3.517 1.953 -0.086; C 2.357 1.687 0.855; C 2.777 1.789 2.309; O 1.849 0.395 0.609; H 4.299 1.207 0.071; H 3.190 1.888 -1.126; H 3.941 2.945 0.082; H 1.582 2.450 0.668; H 1.926 1.606 2.969; H 3.182 2.778 2.534; H 3.542 1.041 2.527; C 1.029 -4.049 0.764; C 1.440 -2.668 0.295; C 2.361 -2.726 -0.909; O 0.263 -1.947 -0.031; H 1.904 -4.638 1.050; H 0.501 -4.575 -0.035; H 0.363 -3.978 1.624; H 1.971 -2.156 1.107; H 1.848 -3.194 -1.752; H 3.259 -3.306 -0.684; H 2.672 -1.720 -1.198"}}, {"species": "Sn(OiPr)", "name": "isopropoxotin", "formula": "C3H7OSn", "spin": "doublet", "⟨S²⟩_in_ωB97M-V": 0.753, "spins_tried": ["doublet", "quartet"], "starts_relaxed": {"by the learned potential": 50, "by DFT, until clearly higher": 4}, "in_PBE0-D3(BJ)": {"bonds_to_the_centre": [{"ligand": "OiPr", "count": 1, "distances_Å": {"Sn–O": 1.974}, "bond_order": 0.94, "relaxed_force_constant_N_per_m": 302, "ligand's_intrinsic_charge_e": -0.45}], "centre's_charge_e": {"intrinsic": 0.45, "Bader": 0.65}, "centre's_intrinsic_spin_population": 0.98, "dipole_moment_D": 1.01, "highest_filled_level_eV": -4.59, "orbital_gap_eV": 2.08, "zero_point_energy_kJ_per_mol": 255.0, "entropy_at_298_K_J_per_mol_K": 358, "strongest_harmonic_infrared_bands_[cm⁻¹,km/mol]": [[610, 51], [1003, 118], [1153, 152], [3045, 41], [3128, 98]], "atoms_Å": "Sn 0.000 0.000 0.000; C 2.379 -3.216 0.521; C 2.435 -1.824 -0.079; C 3.841 -1.256 -0.064; O 1.587 -0.969 0.663; H 3.032 -3.902 -0.023; H 1.362 -3.608 0.486; H 2.699 -3.185 1.565; H 2.091 -1.879 -1.123; H 4.199 -1.174 0.964; H 3.857 -0.260 -0.511; H 4.527 -1.897 -0.622"}}, {"species": "OiPr", "name": "isopropoxyl radical", "formula": "C3H7O", "smiles": "CC(C)[O]", "spin": "doublet", "⟨S²⟩_in_ωB97M-V": 0.754}], "run_times": ["search over shapes, conformers and spins, with the learned potential OrbMol-v2, 3 runs (11 to 23 atoms): 14 to 188 s each on 4 vCPUs (AMD EPYC).", "PBE0-D3(BJ) relaxations and vibrations, in the DFT code (23 atoms): 715 s on 8 vCPUs (AMD EPYC).", "single points in four functionals, with PBE0's charges and bond orders, in the DFT code (23 atoms): 156 s on 8 vCPUs (AMD EPYC).", "PBE0-D3(BJ) relaxations and vibrations, in the DFT code, 2 runs (11 to 12 atoms): 35 to 348 s each on 4 vCPUs (AMD EPYC).", "single points in four functionals, with PBE0's charges and bond orders, in the DFT code, 2 runs (11 to 12 atoms): 49 to 133 s each on 4 vCPUs (AMD EPYC).", "PBE0 single points without and with spin–orbit coupling, in the DFT code (23 atoms): 17 s on 8 vCPUs (AMD EPYC).", "CCSD(T) in a triple-zeta basis, and MP2 in a quadruple-zeta one, in the DFT code (23 atoms): 29 s on one H100.", "PBE0 single points without and with spin–orbit coupling, in the DFT code, 2 runs (11 to 12 atoms): 33 to 75 s each on 4 vCPUs (AMD EPYC).", "CCSD(T) in a triple-zeta basis, and MP2 in a quadruple-zeta one, in the DFT code (12 atoms): 261 s on 16 vCPUs (AMD EPYC).", "CCSD(T) in a triple-zeta basis, and MP2 in a quadruple-zeta one, in the DFT code (11 atoms): 95 s on 8 vCPUs (AMD EPYC).", "PBE0-D3(BJ) single points of the two unrelaxed fragments, in the DFT code (12 atoms): 19 s on 8 vCPUs (AMD EPYC)."]}